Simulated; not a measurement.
{"material": "Pb(001) on BaO-ended BaTiO₃(001) (cubic perovskite structure)", "family": "metal films on oxides and halides", "design": {"metal": "Pb(001)", "substrate": "BaTiO3(001):BaO"}, "interface": "Pb(001) on BaO-ended BaTiO₃(001) (cubic perovskite structure)", "metal_structure": "fcc", "model": "A clean film on a clean face, at 0 K. It is strained to a common cell with at least six of its atoms to a layer, and never to a smaller one or a multiple of that, even where the two lattices match, so it usually meets the face at many different sites. The work of adhesion is the work to part them, or twice the metal's surface energy if that is less. The contact angle follows from it by the Young–Dupré equation.", "method": "r²SCAN+rVV10 with PAW, in the DFT code. The learned potential PET-MAD searched for the face's reconstruction and the film's placing, and DFT relaxed the lowest that it found, with the ceramic's lower half held and the film's outer layers rigid. There is no dipole correction. Each material's crystal, the ceramic's surface energy and the metal's were calculated once beforehand, and aren't among this design's timed runs. The crystals are from the DFT code, and a surface energy whose method isn't given above is from the DFT code.", "check_against_measurements": {"summary": "The work of adhesion was compared with published wetting, mostly read at second hand (Harding 1970, Ogino 1973, Li 1992, Gladkikh 2015, and others). Nearly all is of liquid drops, whose works were divided by 0.78, the median ratio of the liquids' measured tensions to the calculated surface energies. On 46 pairs, changes were 0.73 J/m² off, against 0.84 for predicting none, but changes of substrate alone were no better than predicting none, and Fe, Co and Ni on silica came out about 1 J/m² too low. So the least change is supported only for a change of metal. A single contact angle, fitted to all pairs, does better, at 0.60. Pairs that reacted in the laboratory were left out, though some are allowed here, such as Ti on MgO. The angle was not scored, and the height and the barrier are unchecked. Three pairs that were found later, on Y₂O₃ and BaTiO₃, were missed by 0.4 to 0.6 J/m², and leave those figures nearly as they are. Only 16 of the listed crystals were compared, so the rest are unchecked, as are films of Sb, Bi and compounds.", "properties": {"work of adhesion": {"bar": "missed, with an error in a change of 0.73 J/m² where at most 0.45 was allowed, and 73% of signs right where 80% were needed", "least_change_taken_as_resolved": "0.8 J/m²"}}, "failed": {"a work of adhesion's change between two substrates": "an error in a change of 0.68 J/m², against a bar of 0.45 and 0.60 for predicting no change"}}, "warnings": ["There is no Hubbard U, and no spin unless the metal is a magnet, so electrons that pass to the oxide's cations are poorly described."], "work_of_adhesion_J_per_m2": 0.39, "work_to_part_J_per_m2": 0.39, "work_to_part_before_sides_relax_J_per_m2": 0.41, "work_to_part_by_PET_MAD_J_per_m2": 0.22, "given_back_as_sides_relax_J_per_m2": {"film": 0.01, "ceramic": 0.01}, "contact_angle_degrees": 100, "metal_surface_energy_J_per_m2": 0.47, "ceramic_surface_energy_mean_of_both_faces_J_per_m2": 1.28, "first_layer_above_highest_ceramic_atom_angstrom": 3.53, "first_layer_to_nearest_ceramic_atom": {"Pb–Ba": {"least_angstrom": 3.72, "mean_angstrom": 3.94, "film_atoms": 12, "film_atoms_near_the_least": 10, "near_means_within_angstrom": 0.35}, "Pb–O": {"least_angstrom": 3.36, "mean_angstrom": 3.88, "film_atoms": 12, "film_atoms_near_the_least": 3, "near_means_within_angstrom": 0.35}, "Pb–Ti": {"least_angstrom": 5.26, "mean_angstrom": 5.66, "film_atoms": 12, "film_atoms_near_the_least": 5, "near_means_within_angstrom": 0.35}}, "in_the_top_angstrom_of_a_cell_of_the_bare_face": "1 O and 1 Ba", "area_angstrom2": 142.7, "film_principal_strains": [0.0331, -0.0617], "angle_as_laid_between_film_shortest_in_plane_bond_and_face_shortest_repeat_degrees": 33.7, "k_mesh": [2, 2, 1], "electron_barrier_with_HSE06_edges_eV": 1.99, "ceramic_HSE06_gap_on_its_mesh_eV": 3.24, "barrier_range_over_the_middle_atoms_eV": 0.2, "barrier_definition": "The bulk's HSE06 conduction edge, lined up on the electrostatic potential at the slab's middle atoms, less the slab's r²SCAN+rVV10 Fermi level. The range is the span of those atoms' line-ups. That span is between single sites of a thin, relaxed slab, and isn't the mean's error. In 173 test designs the innermost atoms alone moved the mean by at most about 0.25 eV.", "structure_relaxed_by_PET_MAD": {"cell_angstrom": [[-11.947, 0.0, 0.0], [-3.982, -11.947, 0.0], [0.0, 0.0, 32.473]], "elements": ["Ba", "Ba", "Ba", "Ba", "Ba", "Ba", "Ba", "Ba", "Ba", "O", "O", "O", "O", "O", "O", "O", "O", "O", "Ti", "Ti", "Ti", "Ti", "Ti", "Ti", "Ti", "Ti", "Ti", "O", "O", "O", "O", "O", "O", "O", "O", "O", "O", "O", "O", "O", "O", "O", "O", "O", "O", "Ba", "Ba", "Ba", "Ba", "Ba", "Ba", "Ba", "Ba", "Ba", "O", "O", "O", "O", "O", "O", "O", "O", "O", "Ti", "Ti", "Ti", "Ti", "Ti", "Ti", "Ti", "Ti", "Ti", "O", "O", "O", "O", "O", "O", "O", "O", "O", "O", "O", "O", "O", "O", "O", "O", "O", "O", "Ba", "Ba", "Ba", "Ba", "Ba", "Ba", "Ba", "Ba", "Ba", "O", "O", "O", "O", "O", "O", "O", "O", "O", "Ti", "Ti", "Ti", "Ti", "Ti", "Ti", "Ti", "Ti", "Ti", "O", "O", "O", "O", "O", "O", "O", "O", "O", "O", "O", "O", "O", "O", "O", "O", "O", "O", "Pb", "Pb", "Pb", "Pb", "Pb", "Pb", "Pb", "Pb", "Pb", "Pb", "Pb", "Pb", "Pb", "Pb", "Pb", "Pb", "Pb", "Pb", "Pb", "Pb", "Pb", "Pb", "Pb", "Pb", "Pb", "Pb", "Pb", "Pb", "Pb", "Pb", "Pb", "Pb", "Pb", "Pb", "Pb", "Pb", "Pb", "Pb", "Pb", "Pb", "Pb", "Pb", "Pb", "Pb", "Pb", "Pb", "Pb", "Pb"], "positions_angstrom": [[-11.967, -7.982, 15.473], [-11.958, -4.003, 15.464], [-7.981, -7.98, 15.505], [-7.978, -3.997, 15.475], [-7.987, -0.014, 15.475], [-3.998, -7.99, 15.487], [-3.994, -4.003, 15.474], [-4.006, -0.02, 15.49], [-11.967, -0.022, 15.472], [-9.95, -9.939, 15.448], [-9.947, -5.962, 15.446], [-5.964, -9.947, 15.448], [-5.963, -5.963, 15.447], [-5.966, -1.977, 15.444], [-13.931, -9.944, 15.443], [-1.982, -5.964, 15.446], [-1.988, -1.982, 15.45], [-9.951, -1.976, 15.448], [-9.992, -9.992, 13.591], [-9.984, -6.017, 13.587], [-6.015, -9.993, 13.593], [-6.006, -6.015, 13.592], [-6.006, -2.028, 13.588], [-13.978, -9.994, 13.584], [-13.973, -6.014, 13.585], [-2.028, -2.028, 13.588], [-9.988, -2.028, 13.582], [-11.93, -9.946, 13.54], [-11.93, -5.968, 13.539], [-7.948, -9.945, 13.549], [-7.948, -5.966, 13.544], [-7.949, -1.979, 13.541], [-3.967, -9.948, 13.54], [-3.968, -5.968, 13.542], [-3.968, -1.982, 13.54], [-11.934, -1.983, 13.54], [-9.946, -7.944, 13.542], [-9.948, -3.96, 13.542], [-5.968, -7.946, 13.547], [-5.967, -3.962, 13.544], [-9.949, -11.924, 13.545], [-13.934, -7.946, 13.54], [-1.988, -3.963, 13.541], [-5.971, -11.928, 13.544], [-13.934, -11.927, 13.538], [-11.952, -7.972, 11.494], [-11.953, -3.99, 11.495], [-7.969, -7.973, 11.496], [-7.969, -3.99, 11.495], [-7.969, -0.006, 11.494], [-3.99, -7.972, 11.494], [-3.988, -3.99, 11.494], [-3.988, -0.006, 11.495], [-0.008, -0.006, 11.494], [-9.952, -9.951, 11.464], [-9.952, -5.969, 11.466], [-5.972, -9.952, 11.465], [-5.971, -5.97, 11.465], [-5.971, -1.986, 11.465], [-13.936, -9.951, 11.465], [-1.989, -5.97, 11.466], [-1.989, -1.987, 11.466], [-9.954, -1.987, 11.467], [-9.956, -9.956, 9.522], [-9.956, -5.974, 9.522], [-5.974, -9.956, 9.522], [-5.974, -5.974, 9.522], [-5.974, -1.991, 9.522], [-13.938, -9.956, 9.522], [-1.991, -5.974, 9.522], [-1.991, -1.991, 9.522], [-9.956, -1.991, 9.522], [-11.947, -9.956, 9.522], [-11.947, -5.974, 9.522], [-7.965, -9.956, 9.522], [-7.965, -5.974, 9.522], [-7.965, -1.991, 9.522], [-3.982, -9.956, 9.522], [-3.982, -5.974, 9.522], [-3.982, -1.991, 9.522], [-11.947, -1.991, 9.522], [-9.956, -7.965, 9.522], [-9.956, -3.982, 9.522], [-5.974, -7.965, 9.522], [-5.974, -3.982, 9.522], [-5.974, 0.0, 9.522], [-13.938, -7.965, 9.522], [-1.991, -3.982, 9.522], [-1.991, 0.0, 9.522], [-9.956, 0.0, 9.522], [-11.938, -7.956, 7.445], [-11.938, -3.974, 7.445], [-7.955, -7.956, 7.445], [-7.955, -3.974, 7.445], [-11.938, -11.938, 7.445], [-3.973, -7.956, 7.445], [-3.973, -3.974, 7.445], [-7.955, -11.938, 7.445], [-15.92, -11.938, 7.445], [-9.968, -9.969, 7.501], [-9.968, -5.987, 7.501], [-5.986, -9.969, 7.501], [-5.986, -5.987, 7.501], [-5.986, -2.004, 7.501], [-13.951, -9.969, 7.501], [-2.004, -5.987, 7.501], [-2.004, -2.004, 7.501], [-9.968, -2.004, 7.501], [-9.88, -9.882, 5.63], [-9.88, -5.9, 5.63], [-5.898, -9.882, 5.63], [-5.898, -5.9, 5.63], [-5.898, -1.917, 5.63], [-13.862, -9.882, 5.63], [-13.862, -5.9, 5.63], [-1.915, -1.917, 5.63], [-9.88, -1.917, 5.63], [-12.049, -10.02, 5.5], [-12.049, -6.037, 5.5], [-8.066, -10.02, 5.5], [-8.066, -6.037, 5.5], [-8.066, -2.055, 5.5], [-4.084, -10.02, 5.5], [-4.084, -6.037, 5.5], [-4.084, -2.055, 5.5], [-12.049, -2.055, 5.5], [-10.019, -8.067, 5.5], [-10.019, -4.085, 5.5], [-6.037, -8.067, 5.5], [-6.037, -4.085, 5.5], [-6.037, -0.102, 5.5], [-14.001, -8.067, 5.5], [-2.054, -4.085, 5.5], [-2.054, -0.102, 5.5], [-10.019, -0.102, 5.5], [-22.829, -12.129, 19.272], [-20.213, -10.089, 19.213], [-17.575, -8.098, 19.228], [-23.539, -17.114, 19.251], [-20.904, -15.064, 19.237], [-18.203, -13.126, 19.173], [-15.557, -11.113, 19.275], [-24.873, -9.119, 19.221], [-22.196, -7.155, 19.192], [-18.876, -18.091, 19.173], [-16.246, -16.07, 19.303], [-25.523, -14.087, 19.147], [-25.171, -11.615, 21.605], [-22.532, -9.609, 21.588], [-19.881, -7.615, 21.621], [-25.849, -16.582, 21.598], [-23.206, -14.582, 21.605], [-20.514, -12.61, 21.613], [-17.889, -10.598, 21.578], [-15.235, -8.607, 21.604], [-12.574, -6.63, 21.587], [-21.194, -17.58, 21.584], [-18.565, -15.569, 21.608], [-15.887, -13.594, 21.606], [-22.868, -12.098, 24.496], [-20.214, -10.107, 24.496], [-17.559, -8.116, 24.496], [-23.532, -17.076, 24.496], [-20.877, -15.085, 24.496], [-18.222, -13.094, 24.496], [-15.567, -11.103, 24.496], [-24.86, -9.112, 24.496], [-22.205, -7.12, 24.496], [-18.886, -18.072, 24.496], [-16.231, -16.081, 24.496], [-25.523, -14.09, 24.496], [-25.192, -11.601, 26.973], [-22.537, -9.61, 26.973], [-19.882, -7.618, 26.973], [-25.855, -16.579, 26.973], [-23.2, -14.588, 26.973], [-20.545, -12.596, 26.973], [-17.89, -10.605, 26.973], [-15.236, -8.614, 26.973], [-12.581, -6.623, 26.973], [-21.209, -17.574, 26.973], [-18.554, -15.583, 26.973], [-15.899, -13.592, 26.973]]}, "structure_relaxed_by_DFT": {"cell_angstrom": [[-11.947, 0.0, 0.0], [-3.982, -11.947, 0.0], [0.0, 0.0, 32.473]], "elements": ["Ba", "Ba", "Ba", "Ba", "Ba", "Ba", "Ba", "Ba", "Ba", "O", "O", "O", "O", "O", "O", "O", "O", "O", "Ti", "Ti", "Ti", "Ti", "Ti", "Ti", "Ti", "Ti", "Ti", "O", "O", "O", "O", "O", "O", "O", "O", "O", "O", "O", "O", "O", "O", "O", "O", "O", "O", "Ba", "Ba", "Ba", "Ba", "Ba", "Ba", "Ba", "Ba", "Ba", "O", "O", "O", "O", "O", "O", "O", "O", "O", "Ti", "Ti", "Ti", "Ti", "Ti", "Ti", "Ti", "Ti", "Ti", "O", "O", "O", "O", "O", "O", "O", "O", "O", "O", "O", "O", "O", "O", "O", "O", "O", "O", "Ba", "Ba", "Ba", "Ba", "Ba", "Ba", "Ba", "Ba", "Ba", "O", "O", "O", "O", "O", "O", "O", "O", "O", "Ti", "Ti", "Ti", "Ti", "Ti", "Ti", "Ti", "Ti", "Ti", "O", "O", "O", "O", "O", "O", "O", "O", "O", "O", "O", "O", "O", "O", "O", "O", "O", "O", "Pb", "Pb", "Pb", "Pb", "Pb", "Pb", "Pb", "Pb", "Pb", "Pb", "Pb", "Pb", "Pb", "Pb", "Pb", "Pb", "Pb", "Pb", "Pb", "Pb", "Pb", "Pb", "Pb", "Pb", "Pb", "Pb", "Pb", "Pb", "Pb", "Pb", "Pb", "Pb", "Pb", "Pb", "Pb", "Pb", "Pb", "Pb", "Pb", "Pb", "Pb", "Pb", "Pb", "Pb", "Pb", "Pb", "Pb", "Pb"], "positions_angstrom": [[-11.953, -7.972, 15.413], [-11.953, -3.996, 15.403], [-7.969, -7.974, 15.442], [-7.968, -3.99, 15.421], [-7.982, -0.001, 15.416], [-3.984, -7.993, 15.424], [-3.983, -4.007, 15.423], [-4.002, -0.015, 15.434], [-11.96, -0.019, 15.409], [-9.947, -9.943, 15.425], [-9.949, -5.968, 15.428], [-5.97, -9.949, 15.425], [-5.967, -5.969, 15.426], [-5.965, -1.984, 15.428], [-13.929, -9.944, 15.424], [-1.993, -5.971, 15.432], [-1.99, -1.978, 15.437], [-9.944, -1.982, 15.448], [-9.971, -9.986, 13.556], [-9.966, -6.009, 13.555], [-5.998, -9.985, 13.558], [-5.989, -6.007, 13.559], [-5.992, -2.022, 13.558], [-13.958, -9.985, 13.55], [-13.957, -6.006, 13.55], [-2.017, -2.018, 13.554], [-9.972, -2.022, 13.55], [-11.934, -9.946, 13.513], [-11.938, -5.966, 13.516], [-7.954, -9.948, 13.516], [-7.955, -5.965, 13.517], [-7.954, -1.982, 13.519], [-3.97, -9.95, 13.514], [-3.972, -5.968, 13.514], [-3.97, -1.984, 13.517], [-11.933, -1.984, 13.522], [-9.947, -7.946, 13.514], [-9.947, -3.961, 13.519], [-5.969, -7.95, 13.516], [-5.967, -3.966, 13.518], [-9.948, -11.93, 13.518], [-13.933, -7.948, 13.511], [-1.988, -3.965, 13.519], [-5.971, -11.934, 13.516], [-13.932, -11.932, 13.517], [-11.948, -7.97, 11.474], [-11.95, -3.988, 11.476], [-7.966, -7.97, 11.475], [-7.965, -3.988, 11.476], [-7.965, -0.004, 11.475], [-3.988, -7.97, 11.474], [-3.987, -3.988, 11.475], [-3.986, -0.003, 11.475], [-0.005, -0.004, 11.476], [-9.953, -9.953, 11.459], [-9.954, -5.968, 11.462], [-5.972, -9.954, 11.459], [-5.972, -5.971, 11.459], [-5.972, -1.988, 11.461], [-13.936, -9.954, 11.461], [-1.99, -5.969, 11.464], [-1.988, -1.989, 11.466], [-9.954, -1.988, 11.47], [-9.956, -9.956, 9.522], [-9.956, -5.974, 9.522], [-5.974, -9.956, 9.522], [-5.974, -5.974, 9.522], [-5.974, -1.991, 9.522], [-13.938, -9.956, 9.522], [-1.991, -5.974, 9.522], [-1.991, -1.991, 9.522], [-9.956, -1.991, 9.522], [-11.947, -9.956, 9.522], [-11.947, -5.974, 9.522], [-7.965, -9.956, 9.522], [-7.965, -5.974, 9.522], [-7.965, -1.991, 9.522], [-3.982, -9.956, 9.522], [-3.982, -5.974, 9.522], [-3.982, -1.991, 9.522], [-11.947, -1.991, 9.522], [-9.956, -7.965, 9.522], [-9.956, -3.982, 9.522], [-5.974, -7.965, 9.522], [-5.974, -3.982, 9.522], [-5.974, 0.0, 9.522], [-13.938, -7.965, 9.522], [-1.991, -3.982, 9.522], [-1.991, 0.0, 9.522], [-9.956, 0.0, 9.522], [-11.938, -7.956, 7.445], [-11.938, -3.974, 7.445], [-7.955, -7.956, 7.445], [-7.955, -3.974, 7.445], [-11.938, -11.938, 7.445], [-3.973, -7.956, 7.445], [-3.973, -3.974, 7.445], [-7.955, -11.938, 7.445], [-15.92, -11.938, 7.445], [-9.968, -9.969, 7.501], [-9.968, -5.987, 7.501], [-5.986, -9.969, 7.501], [-5.986, -5.987, 7.501], [-5.986, -2.004, 7.501], [-13.951, -9.969, 7.501], [-2.004, -5.987, 7.501], [-2.004, -2.004, 7.501], [-9.968, -2.004, 7.501], [-9.88, -9.882, 5.63], [-9.88, -5.9, 5.63], [-5.898, -9.882, 5.63], [-5.898, -5.9, 5.63], [-5.898, -1.917, 5.63], [-13.862, -9.882, 5.63], [-13.862, -5.9, 5.63], [-1.915, -1.917, 5.63], [-9.88, -1.917, 5.63], [-12.049, -10.02, 5.5], [-12.049, -6.037, 5.5], [-8.066, -10.02, 5.5], [-8.066, -6.037, 5.5], [-8.066, -2.055, 5.5], [-4.084, -10.02, 5.5], [-4.084, -6.037, 5.5], [-4.084, -2.055, 5.5], [-12.049, -2.055, 5.5], [-10.019, -8.067, 5.5], [-10.019, -4.085, 5.5], [-6.037, -8.067, 5.5], [-6.037, -4.085, 5.5], [-6.037, -0.102, 5.5], [-14.001, -8.067, 5.5], [-2.054, -4.085, 5.5], [-2.054, -0.102, 5.5], [-10.019, -0.102, 5.5], [-22.824, -12.178, 19.05], [-20.255, -10.054, 18.985], [-17.588, -8.064, 19.017], [-23.497, -17.142, 19.033], [-20.951, -14.976, 18.999], [-18.158, -13.224, 18.888], [-15.53, -11.149, 19.058], [-24.941, -9.06, 18.983], [-22.165, -7.156, 18.974], [-18.781, -18.169, 18.898], [-16.248, -16.049, 19.113], [-25.606, -13.986, 18.799], [-25.173, -11.633, 21.364], [-22.549, -9.61, 21.333], [-19.882, -7.633, 21.388], [-25.843, -16.6, 21.345], [-23.232, -14.598, 21.341], [-20.514, -12.597, 21.353], [-17.898, -10.607, 21.311], [-15.25, -8.592, 21.37], [-12.581, -6.64, 21.351], [-21.181, -17.574, 21.325], [-18.585, -15.551, 21.357], [-15.888, -13.587, 21.358], [-22.868, -12.101, 24.073], [-20.213, -10.11, 24.073], [-17.558, -8.119, 24.073], [-23.532, -17.079, 24.073], [-20.877, -15.088, 24.073], [-18.222, -13.097, 24.073], [-15.567, -11.106, 24.073], [-24.859, -9.114, 24.073], [-22.204, -7.123, 24.073], [-18.885, -18.075, 24.073], [-16.23, -16.084, 24.073], [-25.523, -14.092, 24.073], [-25.191, -11.603, 26.55], [-22.536, -9.612, 26.55], [-19.881, -7.621, 26.55], [-25.855, -16.581, 26.55], [-23.2, -14.59, 26.55], [-20.545, -12.599, 26.55], [-17.89, -10.608, 26.55], [-15.235, -8.617, 26.55], [-12.58, -6.625, 26.55], [-21.208, -17.577, 26.55], [-18.554, -15.586, 26.55], [-15.899, -13.595, 26.55]]}, "run_times": ["search of a film's placings with PET-MAD (183 atoms): 207 s on 16 vCPUs (Intel Xeon).", "r²SCAN+rVV10 relaxation of a slab, 5 runs (48 to 183 atoms): 46 to 492 s each on 16 vCPUs (AMD EPYC, Intel Xeon).", "r²SCAN+rVV10 relaxation of a joined cell (183 atoms): 275 s on 32 vCPUs (AMD EPYC).", "r²SCAN+rVV10 relaxation of a bare slab, 2 runs (135 atoms): 153 to 248 s each on 16 vCPUs (AMD EPYC).", "r²SCAN+rVV10 relaxation of a bare film in the DFT code, 2 runs (48 atoms): 61 to 139 s each on 16 vCPUs (AMD EPYC).", "r²SCAN+rVV10 single point of a crystal (5 atoms): 4 s on 16 vCPUs (Intel Xeon).", "HSE06 single point of a crystal (5 atoms): 20 s on 16 vCPUs (Intel Xeon).", "r²SCAN+rVV10 single point of a joined cell (183 atoms): 79 s on 32 vCPUs (AMD EPYC)."]}